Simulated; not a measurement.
{"formula": "Ca2MgPt2", "space_group": "Immm", "property": "phonon-limited electrical resistivity", "method": {"name": "Harmonic phonons and their coupling to the electrons by linear response in r²SCAN, without spin–orbit coupling, and then the Boltzmann equation, whose result our own script scales to the converged plasma energy", "program": "dft", "known_error": "In our tests it gave 0.35 to 1.6 times the measured resistivities of 37 compounds, and typically 0.85 times."}, "notes": ["The mesh of phonons stands for a supercell 12 Å wide. The electrons' smearing of 0.4 eV, with which the phonons were calculated, can hide a weak charge-density wave. For the sums over the Fermi surface, the phonons and their coupling were interpolated onto a much denser mesh.", "The resistivity that is given without an axis is the inverse of the conductivity's mean over directions, the mean free path is a mean too, and the plasma energy a root mean square.", "Spin–orbit coupling is left out, which may matter with Pt.", "In our tests on 20 superconductors, λ in r²SCAN was typically 1.5 times the value inferred from experiment."], "caution": "Some of these results are doubtful; see the notes after them.", "structure": {"cell": {"a": 4.3, "b": 5.833, "c": 8.762}, "sites": [["Ca", "4i", 0, 0, 0.3], ["Mg", "2b", 0, 0.5, 0.5], ["Pt", "4g", 0, 0.2677, 0]], "relaxed_in": "r²SCAN", "starting_structure": "a calculated one from the Materials Project"}, "values": {"resistivity_300K_microohm_cm": 9.4, "resistivity_by_axis_300K_microohm_cm": {"a": 8.2, "b": 8.4, "c": 13}, "resistivity_rise_300K_percent_per_K": 0.35, "resistivity_77K_microohm_cm": 1.7, "resistivity_of_8nm_wire_along_best_of_three_axes_300K_microohm_cm": 19, "current_weighted_mean_free_path_300K_nm": 17, "drude_lifetime_300K_fs": 20, "electronic_thermal_conductivity_by_wiedemann_franz_300K_W_per_m_K": 78, "plasma_energy_eV": 5.0, "plasma_energy_by_axis_eV": {"a": 5.3, "b": 5.5, "c": 4.2}, "root_mean_square_fermi_speed_1e6_m_per_s": 0.71, "states_of_both_spins_at_fermi_level_per_eV_per_atom": 0.42, "electron_phonon_coupling_lambda": 0.22, "transport_electron_phonon_coupling": 0.21, "phonon_energy_below_which_half_of_the_transport_coupling_lies_meV": 12, "phonon_energy_below_which_half_of_the_resistivity_at_77K_lies_meV": 9.9}, "ground_state": {"method": "r²SCAN", "program": "dft", "energy_above_hull_meV_per_atom": 0, "magnetic_order": "none"}, "notes_on_the_results": {"notes": ["In μΩ cm, the resistivity is 1207 times the transport coupling, λ_tr, over the square of the plasma energy in eV, times 0.97 for how fully 300 K excites the phonons, and times 0.96 for the rest: the current favours the states that scatter least, and the bands change within kT of the Fermi level. The rise with temperature and the value at 77 K are by Ziman's formula, which at 77 K lay 10 to 80% above the full Boltzmann equation in our tests.", "The wire is a square one along b, the best of three directions at right angles, whose walls scatter every electron diffusely. Wires in other directions may differ: in our two tests on cubic metals, they gave up to 7% more in NiAl, and about twice as much in ReO₃.", "The mean free path isn't scaled to the converged plasma energy, and its convergence with the mesh for the Fermi surface wasn't checked. With an eighth of the points on the mesh for the Fermi surface, the resistivity comes out 3% lower, and changes by up to 4% along single directions, and the wire's differs by 3%. The full mesh's density of states is within 3% of the converged one. The phonons' own mesh wasn't refined. At q = (0, 0.5, 0.5) and q = (0.5, 0, 0.5) in the reciprocal axes of the cell that is given, where a distortion would double the primitive cell, the phonons are merely interpolated, so an instability there could be missed."]}, "run_times": {"this_property": ["r²SCAN single point, 2 runs (5 atoms): 9 s (96 k-points) and 25 s (864 k-points) on 4 vCPUs (AMD EPYC).", "r²SCAN relaxation (5 atoms, 432 k-points, 3 steps): 21 s on 4 vCPUs (AMD EPYC).", "r²SCAN DFPT electron–phonon coupling with its ground state, Boltzmann resistivity and Eliashberg equations (5 atoms, 432 k-points, 16-point q-mesh, 8,192-point fine k- and q-mesh): 27 min on 60 vCPUs (AMD EPYC).", "Together these used 27 vCPU-hours."]}}